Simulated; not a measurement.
{"material": "Hf0.5Zr0.5O2 with Al on 12.5% of the cation sites, Ti on 6.25% of the cation sites and compensating vacancies on 3.12% of the O sites, stress-free", "series": ["Hf0.5Zr0.5O2 with 4 Al on cation sites, 2 X on cation sites and 2 anion vacancies, in a cell of 32 formula units, stress-free: the element X changes", "Hf0.5Zr0.5O2 with 2n Al on cation sites, n Ti on cation sites and n anion vacancies, in a cell of 32 formula units, stress-free: the number n changes", "Fluorite oxides with 4 Al on cation sites, 2 Ti on cation sites and 2 anion vacancies, in a cell of 32 formula units, stress-free: the host changes", "Hf0.5Zr0.5O2 with 4 X on cation sites, 2 Ti on cation sites and 2 anion vacancies, in a cell of 32 formula units, stress-free: the element X changes"], "method": "Plane-wave PAW DFT in our DFT code, with static nuclei, in a neutral periodic cell of 32 formula units, Hf13Zr13Al4Ti2O62. Structures were searched with the learned potential PET-MAD, which also proposed the steps, and relaxed on r²SCAN+rVV10's forces at the k-point (¼, ¼, ¼). Values in r²SCAN, PBEsol and LDA are each relaxed again in that functional, on its own lattice, and HSE06's are single points on the r²SCAN+rVV10 structures. Energies, gaps and charges are taken on four k-points that include Γ, after a search for lower electronic states, which also tries spin in the main method, and in the others if the gap is narrow. A gap is between the last filled and the first empty level there, a defect's included. The smooth cutoff is centred at 570 eV, or 510 eV in HSE06. The cell's edges are free and its angles held. The polar phase's long axis is a, its polar and spacer layers alternate along b, and its polar axis is c. Space groups are those of the pure oxides. The starting state was tested for a plateau by relaxing its atoms further, towards 0.001 eV/Å, and then its cell if they moved, and any fall of over 0.5 meV per formula unit was kept. The reversed states and any minimum on a route weren't tested so. The cations are in one fixed quasi-random arrangement. Coordinations are Hoppe's effective ones, with their weighted bond lengths. The dopants' and vacancies' sites aren't searched again in the reversed state, so it can differ in energy. Uniform reversal is a climbing elastic band on which the rows of anions along c are held in step, as is the ions' net shift along a and b. The atoms are otherwise free. A barrier is its top over the starting state. That top wasn't tested for a second unstable direction, so a lower way may lie beside it. The polarisation is half the charge that a reversal moves along c, by Berry phases. Those phases, and the images' and the reversed state's energies, are at (¼, ¼, ¼). The steepest slope is the field along c at which the band's own path would run downhill throughout. Nothing is relaxed in a field, so it only estimates the intrinsic coercive field. Real films switch by nuclei and moving walls, at lower fields. The free path holds no atoms, and its barrier depends on the cell's size. It was searched with PET-MAD, on which its way between the saddles rests. The other methods have only the saddle that is highest in the main one.", "known_errors": ["The checks against measurements give mean differences, for r²SCAN+rVV10 unless another method is named. Our marks were set beforehand. A value's is in brackets, and changes between compositions or stresses have to be within 50% of their size, with 80% going the right way.", "The polarisation by the tetragonal route, against spontaneous ones inferred from Y-doped HfO2 films: 12% off on 3 values (mark 20%). This met our marks.", "That polarisation, against √3 times the remanent one of (111) HfO2 films with Ce, Y or Zr: 2.1 times as large on 5 values (mark 20%); the changes are 46% off; 2 of 2 go the right way. This missed our marks. A remanent value counts only the part of a film that is polar and switches.", "The steepest slope of a uniform reversal's energy against its polarisation, on the route where it's least, against the coercive fields along c of (111) HfO2 films with Ce, Y or Zr: 7.7 times as large on 5 values (mark 50%). This missed our marks. Films switch by nuclei and moving walls.", "Barriers have no measured values. Other dopants weren't checked, nor the effects of vacancies or strain.", "VASP's r²SCAN+rVV10 differs by 4% on 22 barriers (of 74 meV per formula unit on average).", "In undoped crystals, on 24 barriers (of 106 meV per formula unit on average), the differences from the RPA are 5% for r²SCAN+rVV10, 7% for r²SCAN, 5% for PBEsol, 9% for LDA and 12% for HSE06.", "The free path is searched twice, the second time harder, and the lower sound one is kept. ", "Our DFT code warns that the Berry phases' mesh is coarse, but 2×2×4 k-points changed 15 polarisations by 0.3% at most.", "Another quasi-random arrangement of the dopants changed 48 uniform barriers by 11% on average, and 37 meV per formula unit at most."], "doubts": ["Some of these results are doubtful; see the notes after them."], "starting_state": {"r²SCAN+rVV10": {"a_b_c_A": [5.244, 4.972, 5.059], "volume_per_cation_site_A3": 32.98, "by_element": {"Al": {"coordination": 4.9, "bond_A": 1.867, "bader_charge_e": 2.59}, "Hf": {"coordination": 6.1, "bond_A": 2.098, "bader_charge_e": 2.71}, "Zr": {"coordination": 6.5, "bond_A": 2.136, "bader_charge_e": 2.69}, "Ti": {"coordination": 4.8, "bond_A": 1.939, "bader_charge_e": 2.34}, "O": {"coordination": 3.0, "bond_A": 2.064, "bader_charge_e": -1.38}}, "mean_anion_shifts_from_fluorite_A": {"tetragonal_along_a": 0.377, "polar_along_c": 0.199, "antipolar_along_c": 0.314}}, "gap_eV": {"r²SCAN+rVV10": 3.2, "HSE06": 4.46}}, "uniform_reversal": {"by the tetragonal structure": {"motion": "The threefold oxygens go back through their fluorite sites, and the same layers end polar.", "no_band_to_a_reversed_state": "In r²SCAN+rVV10 the reversed state relaxed to a structure nearer to the tetragonal phase. It ended 0.36 Å rms from the pure tetragonal phase, with 5 atoms over 0.7 Å from its sites, and 11% of the way to the antipolar phase.", "r²SCAN+rVV10": {"tetragonal_minimum": "a distorted one, in which only 46% of the Hf and Zr that could have eight bonds keep them", "anions'_mean_travel_against_the_cations_A": 0.184, "effective_charge_of_an_anion_over_that_travel_e": -1.83, "images": {"charge_switched_uC_per_cm2": [0.0, 6.1, 13.0, 19.8, 26.8, 30.1, 31.8], "energy_meV_per_formula_unit": [0.0, 6.6, 18.4, 22.7, 15.0, -1.5, -11.7], "largest_force_left_eV_per_A": 0.04}}, "top": {"r²SCAN+rVV10": {"a_b_c_A": [5.219, 4.996, 5.061], "volume_per_cation_site_A3": 32.99, "by_element": {"Al": {"coordination": 4.9, "bond_A": 1.879, "bader_charge_e": 2.59}, "Hf": {"coordination": 5.8, "bond_A": 2.09, "bader_charge_e": 2.71}, "Zr": {"coordination": 6.4, "bond_A": 2.135, "bader_charge_e": 2.69}, "Ti": {"coordination": 4.5, "bond_A": 1.92, "bader_charge_e": 2.33}, "O": {"coordination": 3.0, "bond_A": 2.062, "bader_charge_e": -1.38}}, "mean_anion_shifts_from_fluorite_A": {"tetragonal_along_a": 0.338, "polar_along_c": 0.084, "antipolar_along_c": 0.183}}, "gap_eV": {"r²SCAN+rVV10": 3.39, "HSE06": 4.67}}}, "with the layers changing roles": {"motion": "The spacer layers turn polar as the polar ones turn into spacers. Halfway is the Pbcn structure, or the tetragonal one where the antipolar shift vanishes.", "barrier_meV_per_formula_unit": {"r²SCAN+rVV10": 33.8, "r²SCAN": 35.9, "PBEsol": 30.0, "LDA": 25.2, "HSE06": 36.1}, "polarisation_uC_per_cm2": {"r²SCAN+rVV10": 39.7, "r²SCAN": 36.6, "PBEsol": 40.4, "LDA": 43.4}, "steepest_slope_as_a_field_there_and_back_MV_per_cm": {"r²SCAN+rVV10": [11.9, 7.2], "r²SCAN": [13.1, 6.9], "PBEsol": [10.8, 7.0], "LDA": [9.3, 6.8]}, "reversed_state's_energy_meV_per_formula_unit": {"r²SCAN+rVV10": -0.6, "r²SCAN": 3.7, "PBEsol": -0.7, "LDA": -3.9}, "antipolar_shift_near_halfway_A": {"r²SCAN+rVV10": 0.12, "r²SCAN": 0.13, "PBEsol": 0.1, "LDA": 0.1}, "r²SCAN+rVV10": {"anions'_mean_travel_against_the_cations_A": 0.432, "effective_charge_of_an_anion_over_that_travel_e": -1.95, "images": {"charge_switched_uC_per_cm2": [0.0, 2.7, 6.6, 11.0, 15.9, 22.4, 27.5, 36.4, 42.8, 49.6, 55.6, 61.6, 68.5, 75.0, 79.4], "energy_meV_per_formula_unit": [0.0, 3.4, 12.0, 22.5, 30.6, 33.9, 33.3, 32.4, 32.4, 31.2, 25.7, 18.5, 12.5, 3.2, -0.6], "largest_force_left_eV_per_A": 0.05}}, "top": {"r²SCAN+rVV10": {"a_b_c_A": [5.194, 5.007, 5.041], "volume_per_cation_site_A3": 32.78, "by_element": {"Al": {"coordination": 5.0, "bond_A": 1.894, "bader_charge_e": 2.59}, "Hf": {"coordination": 5.8, "bond_A": 2.091, "bader_charge_e": 2.72}, "Zr": {"coordination": 6.5, "bond_A": 2.139, "bader_charge_e": 2.69}, "Ti": {"coordination": 4.6, "bond_A": 1.925, "bader_charge_e": 2.34}, "O": {"coordination": 2.9, "bond_A": 2.064, "bader_charge_e": -1.38}}, "mean_anion_shifts_from_fluorite_A": {"tetragonal_along_a": 0.318, "polar_along_c": 0.067, "antipolar_along_c": 0.141}}, "gap_eV": {"r²SCAN+rVV10": 3.48, "HSE06": 4.76}}}, "across the cation planes": {"motion": "The threefold oxygens go on through a plane of cations, by the Pbcm structure. That moves charge the opposite way to the other two routes.", "no_band_to_a_reversed_state": "In r²SCAN+rVV10 the reversed state relaxed to a structure nearer to the tetragonal phase. It ended 0.39 Å rms from the pure tetragonal phase, with 6 atoms over 0.7 Å from its sites, and 26% of the way to the polar phase."}}, "lowest_free_path_found": {"search": "PET-MAD relaxed 6 paths, towards 1 reversed state. The one that was kept, by its r²SCAN+rVV10 top, began as the route with the layers changing roles, taken as a moving front. It has 3 high summits in PET-MAD, of which r²SCAN+rVV10 refined 1.", "barrier_meV_per_formula_unit": {"r²SCAN+rVV10": 11.2, "r²SCAN": 11.5, "PBEsol": 10.3, "LDA": 6.4, "HSE06": 12.4}, "r²SCAN+rVV10": {"barrier_eV_per_cell": 0.36, "barrier_over_the_lowest_uniform_one": 0.33, "rows_of_oxygen_at_the_top": {"under a fifth of the way": 9, "on their way": 5, "over four fifths of the way": 2}}, "top": {"r²SCAN+rVV10": {"a_b_c_A": [5.222, 4.972, 5.069], "volume_per_cation_site_A3": 32.9, "by_element": {"Al": {"coordination": 5.0, "bond_A": 1.88, "bader_charge_e": 2.59}, "Hf": {"coordination": 5.9, "bond_A": 2.093, "bader_charge_e": 2.71}, "Zr": {"coordination": 6.5, "bond_A": 2.137, "bader_charge_e": 2.69}, "Ti": {"coordination": 5.1, "bond_A": 1.952, "bader_charge_e": 2.34}, "O": {"coordination": 3.0, "bond_A": 2.064, "bader_charge_e": -1.38}}, "mean_anion_shifts_from_fluorite_A": {"tetragonal_along_a": 0.345, "polar_along_c": 0.12, "antipolar_along_c": 0.227}}, "gap_eV": {"r²SCAN+rVV10": 3.14, "HSE06": 4.38}}}, "changes": {"from": "Hf0.5Zr0.5O2, stress-free", "the barrier to uniform reversal with the layers changing roles, in meV per formula unit": "Not compared, as the two cases' bands pass by different structures halfway.", "the barrier on the lowest free path found, in meV per formula unit": {"methods_agree_on_the_sign": "yes", "note": "The two paths lead to different reversed states, by different routes, which the methods can rank differently."}}, "r²SCAN+rVV10_structure_at_the_top_with_the_layers_changing_roles": {"cell_A": [[10.388, 0.0, 0.0], [0.0, 10.015, 0.0], [0.0, 0.0, 10.082]], "fractional_positions": {"Al": "0.0217 0.9904 0.0032; 0.4962 0.4796 0.5653; 0.4628 0.7561 0.7517; 0.7645 0.5087 0.2159", "Hf": "0.0095 0.9919 0.4984; 0.9990 0.2402 0.7585; 0.9921 0.4872 0.5003; 0.9957 0.7463 0.2482; 0.2610 0.2530 0.5141; 0.2597 0.7383 0.5034; 0.4814 0.2482 0.7728; 0.5116 0.5347 0.9831; 0.4837 0.7602 0.2522; 0.7478 0.9895 0.7653; 0.7576 0.2459 0.9998; 0.7694 0.2210 0.5114; 0.7557 0.7556 0.0039", "Zr": "0.9931 0.2308 0.2389; 0.0060 0.4901 0.0071; 0.9945 0.7537 0.7628; 0.2491 0.0130 0.2671; 0.2405 0.0018 0.7658; 0.2666 0.2691 0.0363; 0.2337 0.5074 0.7555; 0.2556 0.7503 0.0093; 0.4983 0.0127 0.0109; 0.5067 0.9939 0.5237; 0.7376 0.9963 0.2484; 0.7468 0.5001 0.7468; 0.7570 0.7355 0.5078", "Ti": "0.2347 0.5070 0.2656; 0.5029 0.2715 0.2817", "O": "0.1550 0.1271 0.1279; 0.1044 0.1296 0.3778; 0.1521 0.1357 0.6317; 0.0818 0.1051 0.8765; 0.1049 0.3762 0.1469; 0.1735 0.3925 0.3999; 0.0918 0.3852 0.6418; 0.1554 0.3694 0.8932; 0.1541 0.6245 0.1388; 0.0894 0.6211 0.3806; 0.1423 0.6386 0.6335; 0.0995 0.6224 0.8851; 0.0868 0.8849 0.1401; 0.1571 0.8802 0.3988; 0.0858 0.8950 0.6554; 0.1504 0.8736 0.8972; 0.4090 0.1453 0.1497; 0.3561 0.1252 0.3960; 0.3988 0.1145 0.6472; 0.3418 0.1290 0.8982; 0.3509 0.3892 0.1824; 0.4505 0.3695 0.4302; 0.3461 0.3691 0.6570; 0.4089 0.3765 0.9145; 0.4071 0.6429 0.1102; 0.3465 0.6234 0.3564; 0.3993 0.6175 0.6227; 0.3502 0.6300 0.8689; 0.3444 0.8777 0.1502; 0.4014 0.8673 0.4012; 0.3357 0.8577 0.6508; 0.4066 0.8730 0.8917; 0.6558 0.1327 0.1309; 0.6083 0.1429 0.3894; 0.6534 0.1049 0.6317; 0.5966 0.1455 0.8912; 0.6225 0.3866 0.2270; 0.5946 0.3646 0.6588; 0.6610 0.4068 0.9175; 0.6505 0.6219 0.1290; 0.6429 0.5859 0.5779; 0.5914 0.6523 0.8478; 0.5864 0.8879 0.1475; 0.6446 0.8559 0.3889; 0.5832 0.8574 0.6570; 0.6592 0.9043 0.9174; 0.9061 0.1027 0.1093; 0.8571 0.0934 0.3785; 0.9030 0.1168 0.6220; 0.8371 0.1431 0.8557; 0.8529 0.3682 0.1372; 0.9080 0.3380 0.3949; 0.8426 0.3638 0.6338; 0.9044 0.3775 0.8804; 0.8995 0.6141 0.1269; 0.8174 0.5899 0.3679; 0.8946 0.6148 0.6286; 0.8447 0.6326 0.8744; 0.8341 0.8490 0.1600; 0.9115 0.8409 0.4050; 0.8397 0.8576 0.6494; 0.9066 0.8835 0.9044"}}, "notes_on_the_results": {"doubts": ["Of two searches for the stress-free polar phase, before any neutral vacancy was added, the less distorted cell was kept, which lay 20% of the way to another phase or variant. The other, at 33%, was 5 meV per formula unit lower in r²SCAN+rVV10."]}, "run_times": ["tighter r²SCAN+rVV10 relaxations of the phases in our DFT code, 12 runs (94 atoms): 65 to 269 s each on 8 vCPUs (AMD EPYC, Intel Xeon).", "one route's r²SCAN+rVV10 relaxations and elastic bands in our DFT code, with starts and steps from PET-MAD, 3 runs (94 atoms): 586 to 2,309 s each on 8 vCPUs (AMD EPYC, Intel Xeon).", "a search for paths with PET-MAD, and its r²SCAN+rVV10 saddles in our DFT code, 2 runs (94 atoms): 255 to 336 s each on 16 vCPUs (Intel Xeon).", "r²SCAN+rVV10 single points in our DFT code, with a search for lower electronic states and Bader charges (94 atoms): 1,468 s on 8 vCPUs (AMD EPYC).", "the phases, bands and saddle relaxed again in r²SCAN, in our DFT code, with steps from PET-MAD (94 atoms): 1,640 s on 8 vCPUs (AMD EPYC).", "tighter r²SCAN relaxations of the phases in our DFT code (94 atoms): 747 s on 8 vCPUs (Intel Xeon).", "r²SCAN single points in our DFT code, with a search for lower electronic states (94 atoms): 868 s on 8 vCPUs (Intel Xeon).", "the phases, bands and saddle relaxed again in PBEsol, in our DFT code, with steps from PET-MAD (94 atoms): 813 s on 8 vCPUs (Intel Xeon).", "tighter PBEsol relaxations of the phases in our DFT code (94 atoms): 236 s on 8 vCPUs (Intel Xeon).", "PBEsol single points in our DFT code, with a search for lower electronic states (94 atoms): 145 s on 8 vCPUs (Intel Xeon).", "the phases, bands and saddle relaxed again in LDA, in our DFT code, with steps from PET-MAD (94 atoms): 908 s on 8 vCPUs (AMD EPYC).", "tighter LDA relaxations of the phases in our DFT code (94 atoms): 300 s on 8 vCPUs (Intel Xeon).", "LDA single points in our DFT code, with a search for lower electronic states (94 atoms): 171 s on 8 vCPUs (AMD EPYC).", "HSE06 single points in our DFT code, with a search for lower electronic states (94 atoms): 4,988 s on 16 vCPUs (Intel Xeon).", "r²SCAN+rVV10 single points in our DFT code, with a search for lower electronic states and Berry phases (94 atoms): 2,072 s on 8 vCPUs (Intel Xeon).", "r²SCAN single points in our DFT code, with a search for lower electronic states and Berry phases (94 atoms): 1,628 s on 8 vCPUs (Intel Xeon).", "PBEsol single points in our DFT code, with a search for lower electronic states and Berry phases (94 atoms): 474 s on 8 vCPUs (Intel Xeon).", "LDA single points in our DFT code, with a search for lower electronic states and Berry phases (94 atoms): 224 s on 8 vCPUs (Intel Xeon).", "r²SCAN+rVV10 single points in our DFT code, with a search for lower electronic states, 2 runs (94 atoms): 149 to 712 s each on 8 vCPUs (AMD EPYC, Intel Xeon)."]}